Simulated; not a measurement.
{"formula": "CsNaIn2I8", "space_group": "P-3", "property": "Bader charges", "method": {"name": "r²SCAN+rVV10, with Bader's analysis of the density", "program": "our DFT code", "known_error": "In our tests on over 100 crystals, our DFT code's and VASP's mean charges of an element differed by 0.01 e in the median, and by about 0.3 e at most, in perchlorates, where our DFT code's match a calculation with all the electrons."}, "notes": ["A Bader charge is not an oxidation state: in a salt it's usually smaller, and in an alloy it also counts how the atoms share the space.", "Our own script averages the atoms' charges, and gives any maximum of the density on a bond between two like atoms of a non-metal or metalloid to those atoms.", "The values leave out spin–orbit coupling.", "The remaining notes are on the crystal's structure and ground state.", "The gap of a halide in r²SCAN+rVV10 is typically 25 to 35% too narrow, by our tests.", "With spin–orbit coupling a gap in r²SCAN+rVV10 is usually too narrow, so it needn't be nearer the real one than the gap without."], "values": {"mean_charges_e": {"Cs": 0.87, "Na": 0.86, "In": 1.15, "I": -0.5}, "mean_basin_volumes_Å3": {"Cs": 45.0, "Na": 9.9, "In": 21.7, "I": 52.7}}, "structure": {"cell": {"a": 7.487, "c": 10.74}, "sites": [["Cs", "1a", 0, 0, 0], ["Na", "1b", 0, 0, 0.5], ["In", "2d", "1/3", "2/3", 0.2494], ["I", "2d", "1/3", "2/3", -0.0045], ["I", "6g", 0.0219, 0.3451, 0.676]], "relaxed_in": "r²SCAN+rVV10", "starting_structure": "a calculated one from the Alexandria database"}, "ground_state": {"method": "r²SCAN+rVV10", "program": "our DFT code", "energy_above_hull_meV_per_atom": 2, "magnetic_order": "none"}, "run_times": {"this_property": ["Our DFT code, r²SCAN+rVV10 single point with Bader charges (12 atoms, 81 k-points): 16 s on 16 vCPUs (Intel Xeon)."]}}